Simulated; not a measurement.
{"formula": "Y3Cu2Zn9", "space_group": "Immm", "property": "plasma frequency and Fermi velocity", "method": {"name": "r²SCAN", "program": "The DFT code and BoltzTraP2 26.3.1", "known_error": "In our tests on 28 metals, its plasma frequencies missed the measured ones by 13% in the median and were mostly too high, most of all in the magnets Fe and FeSn, at 1.7 and 2.6 times the measured."}, "notes": ["BoltzTraP2 interpolated the bands from 7244 irreducible k-points. The sums over the Fermi surface are at 300 K, without spin–orbit coupling. The plasma frequency is Drude's, unscreened. All electrons are taken to have one mean free path λ, which isn't calculated. Correlations that make electrons heavier are left out."], "structure": {"cell": {"a": 4.294, "b": 8.731, "c": 12.713}, "sites": [["Y", "2a", 0, 0, 0], ["Y", "4i", 0, 0, 0.2984], ["Cu", "4h", 0, 0.1832, 0.5], ["Zn", "2d", 0.5, 0, 0.5], ["Zn", "8l", 0, 0.2827, 0.1314], ["Zn", "8l", 0, 0.3574, 0.341]], "relaxed_in": "r²SCAN", "starting_structure": "a calculated one from the Alexandria database"}, "values": {"plasma_frequency_eV": 3.92, "rms_fermi_velocity_1e5_m_per_s": 4.53, "resistivity_times_mean_free_path_1e-16_ohm_m2": 16.3, "lowest_plasma_frequency_eV": 3.54, "highest_plasma_frequency_eV": 4.51, "resistivity_times_mean_free_path_along_best_axis_1e-16_ohm_m2": 13.5, "resistivity_times_mean_free_path_along_worst_axis_1e-16_ohm_m2": 18.4}, "ground_state": {"method": "r²SCAN", "program": "dft", "energy_above_hull_meV_per_atom": 29, "magnetic_order": "none"}, "notes_on_the_results": {"notes": ["The plasma frequency is 4.51 eV along a, 3.63 along b and 3.54 along c, with a root mean square of 3.92. On their own k-mesh, these sums have 0.49 states per eV and atom at the Fermi level.", "The resistivity times λ is 13.5 × 10⁻¹⁶ Ω m² along a, 18.0 along c and 18.4 along b, with a harmonic mean of 16.3."]}, "run_times": {"this_property": ["r²SCAN single point with band energies, 16 runs (14 atoms, 189 k-points): from 10 s (bands at 64 k-points) to 62 s (bands at 1,449 k-points) on 16 vCPUs (AMD EPYC), summing to 11 min.", "BoltzTraP2, band interpolation and Boltzmann transport, 5 runs (14 atoms, 8 bands): from 3 s (64 irreducible k-points) to 44 s (2,493 irreducible k-points) on 4 vCPUs (AMD EPYC), summing to 68 s.", "BoltzTraP2, band interpolation and Boltzmann transport (14 atoms, 8 bands, 7,244 irreducible k-points): 2.6 min on 32 vCPUs (Intel Xeon).", "Together these used 4.4 vCPU-hours."]}}